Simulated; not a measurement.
{"formula": "EuNiIO6", "space_group": "P312", "property": "plasma frequency and Fermi velocity", "method": {"name": "r²SCAN", "program": "The DFT code and BoltzTraP2 26.3.1", "known_error": "In our tests on 28 metals, its plasma frequencies missed the measured ones by 13% in the median and were mostly too high, most of all in the magnets Fe and FeSn, at 1.7 and 2.6 times the measured."}, "notes": ["BoltzTraP2 interpolated the bands from 1304 irreducible k-points. The sums over the Fermi surface are at 300 K, without spin–orbit coupling, averaged over magnetic domains. The plasma frequency is Drude's, unscreened. All electrons are taken to have one mean free path λ, which isn't calculated. Correlations that make electrons heavier are left out.", "r²SCAN puts europium's filled 4f states too high, so the real crystal may be a semiconductor, with no Fermi surface.", "These are the figures of the magnetic order that is given, and can change much with that order.", "The remaining notes are on the crystal's structure and ground state.", "r²SCAN can make the volume of a compound of divalent Eu 5% too small. It also binds trivalent Eu too weakly, by about 0.6 eV for each Eu atom beyond its usual error, in our test against measurement.", "r²SCAN can give a metal moments that are too large, or that the real one lacks, and can choose the wrong order."], "caution": "The crystal's structure or ground state is in some doubt; see the notes after the results.", "structure": {"cell": {"a": 5.136, "c": 5.04}, "sites": [["Eu", "1a", 0, 0, 0], ["Ni", "1d", "1/3", "2/3", 0.5], ["I", "1f", "2/3", "1/3", 0.5], ["O", "6l", 0.3761, 0.0199, 0.7121]], "relaxed_in": "r²SCAN", "starting_structure": "a guess, made by putting other elements into another crystal's structure, and relaxing or resizing it with learned potentials"}, "values": {"plasma_frequency_eV": 0.36, "rms_fermi_velocity_1e5_m_per_s": 0.55, "resistivity_times_mean_free_path_1e-16_ohm_m2": 229, "lowest_plasma_frequency_eV": 0.33, "highest_plasma_frequency_eV": 0.37, "resistivity_times_mean_free_path_along_best_axis_1e-16_ohm_m2": 223, "resistivity_times_mean_free_path_along_worst_axis_1e-16_ohm_m2": 243, "spin_polarisation_of_current_percent": 100}, "ground_state": {"method": "r²SCAN", "program": "dft", "energy_above_hull_meV_per_atom": 0, "magnetic_order": "ferromagnetic", "kind_of_order_is_decided_in_this_method": false}, "notes_on_the_results": {"notes": ["The plasma frequency is 0.37 eV in the ab plane and 0.33 along c, with a root mean square of 0.36.", "The resistivity times λ is 223 × 10⁻¹⁶ Ω m² in the ab plane and 243 along c, with a harmonic mean of 229.", "The mean plasma frequency is 0.36 eV for the majority spin and 0.00 eV for the minority spin, which add in squares. In these sums the two spins have 0.21 and 0.00 states per eV and atom. With one relaxation time, the current's spin polarisation is 100%, in favour of the majority spin.", "The remaining notes are on the crystal's structure and ground state.", "Its Eu has a moment of about 6 μB, which marks it as trivalent, or nearly so. The real trivalent ion has no moment in its ground state, since its orbital moment, which is left out here, cancels its spin. r²SCAN also puts its one empty majority-spin 4f level at or just above the Fermi level, which closes any real gap or makes it far too narrow.", "The magnetic order is undecided, since the lowest states are too close to rank with confidence.", "A distortion to a lower symmetry strains the crystal by up to 0.9% and shifts atoms by up to 0.02 Å, which is averaged out in the structure that is given.", "r²SCAN puts europium's filled 4f states too high, which often closes a gap, and then makes its magnetic order unreliable. In that functional the crystal's electrons nearly fill whole bands, so the real one may well be a semiconductor."]}, "run_times": {"this_property": ["r²SCAN single point with band energies, 6 runs (9 atoms, 800 k-points, spin-polarised): from 51 s (bands at 192 k-points) to 74 s (bands at 652 k-points) on 16 vCPUs (Intel Xeon), summing to 6.3 min.", "BoltzTraP2, band interpolation and Boltzmann transport, 3 runs (9 atoms, 5 bands): from 5 s (192 irreducible k-points) to 8 s (1,304 irreducible k-points) on 4 vCPUs (AMD EPYC), summing to 19 s.", "Together these used 1.7 vCPU-hours."]}}